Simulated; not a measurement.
{"formula": "NaZn3(CO3)4", "space_group": "R32", "property": "relaxed structure and formation energy", "method": {"name": "r²SCAN", "program": "dft", "known_error": "On oxides and halides in our tests, it missed measured formation enthalpies by 0.07 eV per atom and volumes by 1% on average. Its competing phases and elements may have used any of our builds. Put on one zero, their energies agreed within 0.13 meV per atom in nine of ten, but about one magnetic run in fifty ended in another state."}, "notes": ["A learned potential took the relaxation's first steps, and DFT finished it. No distortion of lower symmetry was looked for, except any that an order of spins or orbitals brings, so the crystal may be unstable against one.", "The hull is built from a list of measured and predicted phases of these elements, in the same method. Most of those were relaxed by a learned potential and then loosely by DFT, which in a few left the potential's cell as it was.", "The states at the Fermi level are averaged over about 0.1 eV.", "A label such as C1 counts that element's sites, in the structure's order.", "The formation energy is relative to bcc Na, hcp Zn, graphite and O₂ molecules.", "Our list of phases has no other structure of this formula, so none was compared.", "Without a U, r²SCAN can turn an insulating oxide or halide with moments into a metal.", "r²SCAN can give a metal moments that are too large, or that the real one lacks, and can choose the wrong order."], "caution": "Some of these results are doubtful; see the notes after them.", "structure": {"cell": {"a": 9.498, "c": 7.813}, "sites": [["Na", "3a", 0, 0, 0], ["Zn", "9d", 0.5371, 0, 0], ["C", "3b", 0, 0, 0.5], ["C", "9e", 0.4589, 0, 0.5], ["O", "9e", 0.5949, 0, 0.5], ["O", "9e", 0.8652, 0, 0.5], ["O", "18f", 0.0052, 0.2035, 0.188]], "relaxed_in": "r²SCAN", "before_relaxation": {"source": "a calculated one from the Alexandria database", "space_group": "R32", "cell": {"a": 9.631, "c": 7.997}, "sites": [["Na", "3a", 0, 0, 0], ["Zn", "9d", 0.5362, 0, 0], ["C", "3b", 0, 0, 0.5], ["C", "9e", 0.4599, 0, 0.5], ["O", "9e", 0.5955, 0, 0.5], ["O", "9e", 0.8657, 0, 0.5], ["O", "18f", 0.0036, 0.2025, 0.1884]]}}, "values": {"formation_energy_eV_per_atom": -1.528, "energy_above_hull_meV_per_atom": 40, "cohesive_energy_eV_per_atom": 5.03, "band_gap_eV": 0.0, "states_at_fermi_level_per_eV_per_atom": 0.26, "unenhanced_sommerfeld_coefficient_mJ_per_K2_per_mol_of_atoms": 0.61, "density_g_per_cm3": 3.75, "volume_Å3_per_atom": 10.17, "magnetic_order": "ferromagnetic", "kind_of_order_is_decided_in_this_method": false, "net_moment_μB_per_formula_unit": 1.0, "dimensions_of_bonding": 3, "is_polar": false, "nearest_neighbours_Å": {"C–O": 1.27, "Zn–O": 2.01, "Na–O": 2.41}, "neighbours": {"Na": "6 O at 2.41 Å [NaO₆ trigonal prism; 6 more O at 3.17 Å]", "Zn": "6 O (2 at 2.01, 2 at 2.11 and 2 at 2.12 Å) [ZnO₆ octahedron, angles 75 to 102°]", "C1 and C2": "3 O at 1.27 to 1.29 Å", "O1 and O2": "1 C at 1.28 to 1.29 Å and 2 Zn at 2.11 to 2.12 Å", "O3": "1 C at 1.27 Å, 1 Zn at 2.01 Å (C–O–Zn 133°) and 1 Na at 2.41 Å"}, "shortest_distances_of_other_pairs_Å": {"Zn–Zn": 3.36, "Na–Zn": 3.8}, "lowest_mixture_of_other_formulas": [{"formula": "ZnCO3", "space_group": "R-3c", "share_of_atoms": 0.75, "formation_energy_eV_per_atom": -1.574, "structure_is_from": "the Materials Project"}, {"formula": "Na2C2O5", "space_group": "P-1", "share_of_atoms": 0.225, "formation_energy_eV_per_atom": -1.72, "structure_is_from": "our own calculations"}, {"formula": "O2", "space_group": "C2/m", "share_of_atoms": 0.025, "formation_energy_eV_per_atom": -0.028, "structure_is_from": "the Materials Project"}], "energy_above_that_mixture_meV_per_atom": 40}, "notes_on_the_results": {"notes": ["Through its 6 O, Na shares corners with 6 Zn and 6 C. Through its 6 O, Zn shares edges with 2 Zn, and corners with 2 Na and 6 C. Through its 3 O, C1 shares corners with 6 Zn. Through its 3 O, C2 shares corners with 2 Na and 4 Zn.", "The magnetic order is undecided, since the lowest states are too close to rank with confidence.", "Its Fermi level lies about 0.2 eV below a gap of about 4.8 eV, with 1 hole between them for every 20 atoms. A functional without exact exchange, or a high symmetry, can spread out a carrier that the real crystal traps."]}, "run_times": {"relaxation_and_ground_state": ["The learned potential PET-MAD, first guess at the structure, which DFT may not use (20 atoms): 13 s on 4 vCPUs (Intel Xeon).", "r²SCAN single point, 6 runs (20 atoms): from 14 s (100 k-points, light settings) to 26 s (128 k-points, spin-polarised, light settings) on 4 vCPUs (Intel Xeon), summing to 2.1 min.", "r²SCAN single point, 8 runs: from 11 s (20 atoms, 100 k-points, spin-polarised, light settings) to 33 s (40 atoms, 56 k-points, spin-polarised, light settings) on 16 vCPUs (Intel Xeon), summing to 3.0 min.", "r²SCAN relaxation, 2 runs (20 atoms, 176 k-points): 11 s (5 steps) and 19 s (spin-polarised, 6 steps) on 16 vCPUs (Intel Xeon).", "r²SCAN single point with band energies, 3 runs (20 atoms, 8×8×8 k-mesh, spin-polarised): from 26 s (bands at 6 k-points) to 47 s (bands at 164 k-points) on 16 vCPUs (Intel Xeon), summing to 1.7 min.", "Together these used 93 vCPU-minutes."]}}